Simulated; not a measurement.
{"formula": "KCrO3F", "space_group": "P1", "property": "spin–orbit splittings at the band edges", "method": {"name": "r²SCAN with spin–orbit coupling", "program": "dft", "known_error": "In our tests on 11 semiconductors with no atom heavier than tellurium, r²SCAN's split-off energies were typically 5% under the measured ones (in Carrier and Wei, arXiv:cond-mat/0403409), while its gaps are usually too narrow, and its spin splittings have had only one test against measurement (Sakano et al., arXiv:1205.3005)."}, "notes": ["The bands, and so the gap, were made self-consistent with spin–orbit coupling, with no atom moved.", "Coordinates of k are in the reciprocal axes of the conventional cell.", "The remaining notes are on the crystal's structure and ground state.", "In a chromate or an alkali metal's vanadate, the gap in r²SCAN can be too wide, as four were by 15 to 23% in our tests."], "values": {"r²SCAN_gap_without_the_coupling_eV": 3.03, "r²SCAN_gap_with_the_coupling_eV": 3.03, "valence_top_at": "near k = (0.21, −0.04, 0.21)", "conduction_bottom_at": "Γ", "valence_spin_splitting_meV": 4, "conduction_spin_splitting_meV": 0, "conduction_spin_splitting_coefficient_α_eV_Å": "under 0.05"}, "structure": {"cell": {"a": 5.482, "b": 5.484, "c": 7.444, "alpha": 110.99, "beta": 111.3, "gamma": 90.01}, "sites": [["K", "1a", 0, 0, 0], ["K", "1a", 0.2511, 0.7514, 0.5], ["Cr", "1a", 0.4812, 0.4946, 0.9942], ["Cr", "1a", 0.7445, 0.2367, 0.4946], ["O", "1a", 0.3343, 0.4726, 0.1395], ["O", "1a", 0.3163, 0.6427, 0.8492], ["O", "1a", 0.4514, 0.0787, 0.3529], ["O", "1a", 0.5169, 0.2077, 0.8562], ["O", "1a", 0.8905, 0.2762, 0.3537], ["O", "1a", 0.9099, 0.0812, 0.633], ["F", "1a", 0.7171, 0.5531, 0.657], ["F", "1a", 0.7998, 0.682, 0.1487]], "relaxed_in": "r²SCAN", "starting_structure": "a calculated one from the Materials Project"}, "ground_state": {"method": "r²SCAN", "program": "dft", "energy_above_hull_meV_per_atom": 0, "magnetic_order": "none"}, "notes_on_the_results": {"notes": ["Without the coupling, neither edge is a threefold level that lies clear of the other bands, so no split-off energy is given.", "Spins at the valence edge: the band's two branches lie 4.2 meV apart. The edge is a valley away from the k-points at which time reversal makes them meet, so it has no linear coefficient.", "Spins at the conduction edge: the band's two branches lie within 1 meV of each other. Near Γ they have no splitting that is linear in k, or one with a coefficient under 0.05 eV Å. The fit gives about 0.012, which is too small to be resolved here."]}, "run_times": {"this_property": ["r²SCAN+SOC single point with band energies (12 atoms, 54 k-points, with a search for the band edges over many further k-points): 69 s on 16 vCPUs (Intel Xeon)."]}}